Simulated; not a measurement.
{"formula": "V2MoMn3B4", "space_group": "Amm2", "property": "magnetic ground state among collinear orders", "method": {"name": "r²SCAN", "program": "dft", "known_error": "On metals of V to Ni other than oxides and halides in our tests, it told rightly whether a magnet has a net moment or is an antiferromagnet in 82 of 96, made strong magnets' net moments 14% too large on average, and gave moments to 13 of 22 that have no magnetic order. Its competing phases and elements may have used any of our builds. Put on one zero, their energies agreed within 0.13 meV per atom in nine of ten, but about one magnetic run in fifty ended in another state."}, "notes": ["The moments are spins alone, and a site's is that within a sphere whose radius is about 0.4 of its atom's shortest bond.", "A label such as Mn1 counts that element's sites, in the structure's order.", "The polarisation is averaged over about 0.1 eV.", "Moments that are too large can reverse the polarisation's sign, as they do in iron.", "In our tests r²SCAN made most magnetic metals' net moments too large, a few by over half. A weak moment can be several times too large, and even a large one may not be real."], "caution": "Some of these results are doubtful; see the notes after them.", "values": {"magnetic_order": "ferrimagnetic", "kind_of_order_is_decided_in_this_method": true, "net_moment_μB_per_formula_unit": 5.99, "magnetisation_T": 0.72, "site_moments_μB": {"V": -0.46, "Mn1": 2.33, "Mn2": 2.36, "B2": -0.04, "B3": -0.05}, "spin_polarisation_at_fermi_level_percent": 33, "list_of_orders": [{"order": "parallel spins on Mn1 and Mn2 with V opposed", "energy_meV_per_magnetic_atom": 0}, {"order": "spins opposed in none of the Mn1–Mn2 pairs at 2.57 Å, none of the Mn1–Mn1 pairs at 3.07 Å and half of the Mn2–Mn2 pairs at 3.94 Å", "energy_meV_per_magnetic_atom": 41}, {"order": "spins opposed in none of the Mn1–Mn2 pairs at 2.57 Å, none of the Mn1–Mn1 pairs at 3.07 Å and all of the Mn2–Mn2 pairs at 3.94 Å", "energy_meV_per_magnetic_atom": 53}, {"order": "spins opposed in all of the Mn1–Mn2 pairs at 2.57 Å, none of the Mn1–Mn1 pairs at 3.07 Å and all of the Mn2–Mn2 pairs at 3.94 Å", "energy_meV_per_magnetic_atom": 172}]}, "structure": {"cell": {"a": 3.069, "b": 8.03, "c": 7.887}, "sites": [["V", "4d", 0, 0.1776, 0], ["Mo", "2a", 0, 0, 0.3263], ["Mn", "2a", 0, 0, 0.6813], ["Mn", "4e", 0.5, 0.2471, 0.7519], ["B", "2b", 0.5, 0, 0.1084], ["B", "2b", 0.5, 0, 0.8846], ["B", "4e", 0.5, 0.1135, 0.5105]], "relaxed_in": "r²SCAN", "starting_structure": "a calculated one, made by putting other elements into a structure from the Materials Project or the Crystallography Open Database and relaxing it with the learned potential PET-OMat"}, "ground_state": {"method": "r²SCAN", "program": "dft", "energy_above_hull_meV_per_atom": 34}, "notes_on_the_results": {"notes": ["By their coarse meshes of k-points, the list's energies can be several meV off.", "This is the lowest state found from 18 collinear starts. The list's distances and energies, per Mn, are from rougher runs with fewer k-points, on the structure relaxed from parallel spins. With the two compared states relaxed and with the full k-points, the best other state whose large spins aren't parallel lies 39 meV per Mn higher. The list leaves out further states, from +85 up."]}}